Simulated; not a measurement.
{"formula": "ScMgPd2", "space_group": "Fm-3m", "property": "Bader charges", "method": {"name": "r²SCAN, with Bader's analysis of the density", "program": "our DFT code", "known_error": "In our tests on over 100 crystals, our DFT code's and VASP's mean charges of an element differed by 0.01 e in the median, and by about 0.3 e at most, in perchlorates, where our DFT code's match a calculation with all the electrons."}, "notes": ["A Bader charge is not an oxidation state: in a salt it's usually smaller, and in an alloy it also counts how the atoms share the space.", "Our own script averages the atoms' charges, and gives any maximum of the density on a bond between two like atoms of a non-metal or metalloid to those atoms.", "Electrons between the atoms, as in an electride, count as an atom's unless the density has a maximum there."], "values": {"mean_charges_e": {"Sc": 1.63, "Mg": 1.56, "Pd": -1.6}, "mean_basin_volumes_Å3": {"Sc": 10.5, "Mg": 5.7, "Pd": 25.6}}, "structure": {"cell": {"a": 6.461}, "sites": [["Sc", "4a", 0, 0, 0], ["Mg", "4b", 0.5, 0.5, 0.5], ["Pd", "8c", 0.25, 0.25, 0.25]], "relaxed_in": "r²SCAN", "starting_structure": "a calculated one from the Alexandria database"}, "ground_state": {"method": "r²SCAN", "program": "our DFT code", "energy_above_hull_meV_per_atom": 0, "magnetic_order": "none"}, "run_times": {"this_property": ["Our DFT code, r²SCAN single point with Bader charges (4 atoms, 15×15×15 k-mesh): 9 s on 4 vCPUs (AMD EPYC)."]}}